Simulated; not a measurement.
{"formula": "ScZnGa", "space_group": "P-6m2", "property": "plasma frequency and Fermi velocity", "method": {"name": "r²SCAN", "program": "The DFT code and BoltzTraP2 26.3.1", "known_error": "In our tests on 28 metals, its plasma frequencies missed the measured ones by 13% in the median and were mostly too high, most of all in the magnets Fe and FeSn, at 1.7 and 2.6 times the measured."}, "notes": ["BoltzTraP2 interpolated the bands from 297 irreducible k-points. The sums over the Fermi surface are at 300 K, without spin–orbit coupling. The plasma frequency is Drude's, unscreened. All electrons are taken to have one mean free path λ, which isn't calculated. Correlations that make electrons heavier are left out.", "These are the figures of the magnetic order that is given, and can change much with that order."], "caution": "The crystal's structure or ground state is in some doubt; see the notes after the results.", "structure": {"cell": {"a": 4.277, "c": 3.269}, "sites": [["Sc", "1a", 0, 0, 0], ["Zn", "1d", "1/3", "2/3", 0.5], ["Ga", "1f", "2/3", "1/3", 0.5]], "relaxed_in": "r²SCAN", "starting_structure": "a calculated one from the Alexandria database"}, "values": {"plasma_frequency_eV": 5.14, "rms_fermi_velocity_1e5_m_per_s": 5.65, "resistivity_times_mean_free_path_1e-16_ohm_m2": 11.1, "lowest_plasma_frequency_eV": 4.83, "highest_plasma_frequency_eV": 5.71, "resistivity_times_mean_free_path_along_best_axis_1e-16_ohm_m2": 8.93, "resistivity_times_mean_free_path_along_worst_axis_1e-16_ohm_m2": 12.7, "spin_polarisation_of_current_percent": -7}, "ground_state": {"method": "r²SCAN", "program": "dft", "energy_above_hull_meV_per_atom": 44, "magnetic_order": "ferromagnetic", "kind_of_order_is_decided_in_this_method": false}, "notes_on_the_results": {"notes": ["The plasma frequency is 4.83 eV in the ab plane and 5.71 along c, with a root mean square of 5.14.", "The resistivity times λ is 12.7 × 10⁻¹⁶ Ω m² in the ab plane and 8.93 along c, with a harmonic mean of 11.1.", "The mean plasma frequency is 3.50 eV for the majority spin and 3.77 eV for the minority spin, which add in squares. In these sums the two spins have 0.25 and 0.30 states per eV and atom, with root-mean-square velocities of 5.74 and 5.57 × 10⁵ m/s. With one relaxation time, the current's spin polarisation is 7%, in favour of the minority spin.", "The remaining notes are on the crystal's structure and ground state.", "The crystal lies 44 meV per atom above another structure of this formula, one from our own calculations in space group P6_3mc.", "The magnetic order is undecided, since the lowest states are too close to rank with confidence. DFT often gives a metal weak moments that the real one lacks, so this one's may not be real."]}, "run_times": {"this_property": ["r²SCAN single point with band energies, 3 runs (3 atoms, 5,120 k-points, spin-polarised): from 43 s (bands at 128 k-points) to 54 s (bands at 297 k-points) on 4 vCPUs (Intel Xeon), summing to 2.4 min.", "BoltzTraP2, band interpolation and Boltzmann transport, 2 runs (3 atoms, 6 bands): 12 s (128 irreducible k-points) and 15 s (297 irreducible k-points) on 4 vCPUs (Intel Xeon).", "Together these used 11 vCPU-minutes."]}}